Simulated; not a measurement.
{"formula": "MgPd2Zn5", "space_group": "Pbam", "property": "optical response and colour of a metal", "method": {"name": "r²SCAN", "program": "dft", "known_error": "In our tests on 21 metals, its reflectance near 633 nm missed the measured one by 4 percentage points in the median, but by 19 to 28 in copper, TiN and AuAl₂, and in an earlier test by 38 in VN."}, "notes": ["The spectrum is that of independent particles, without local fields or spin–orbit coupling. The free electrons' damping isn't calculated, but taken as 0.1 eV. The transitions between bands are smeared by 0.1 eV, and their lifetimes, which would smooth peaks and dips, are left out.", "A reflectance is a flat surface's at normal incidence, and the colour is that of its mirror reflection in daylight. They and ε are means over polarisations. The film is free-standing and has that mean ε, and the sunlight is AM1.5G. The sphere is far smaller than the wavelength, and a value for a range is a mean over photon energy.", "The lowest plasmon is taken as the first energy at which ε₁ rises through zero with an ε₂ under 2, or under 5 if that zero is sharp. The strongest peak of energy loss can lie far higher. Over 8 eV ε₁ often grazes zero, so the plasmon can be many eV wide, and another zero could have counted. Its energy hasn't been tested against measurement."], "values": {"unscreened_plasma_energy_of_free_electrons_eV": 7.78, "least_unscreened_plasma_energy_over_polarisations_eV": 7.55, "polarisation_of_plasmon_and_onset": "none, as they are those of the mean ε", "lowest_plasmon_eV": 13.05, "interband_onset_eV": null, "reflectance_percent": {"450 nm": 57, "550 nm": 62, "633 nm": 67, "650 nm": 70}, "permittivity_at_633_nm": {"ε1": -9.5, "ε2": 9.6}, "interband_ε2": {"0.5 eV": 74, "0.75 eV": 34, "1 eV": 14, "1.25 eV": 6.3, "1.5 eV": 4.8, "2 eV": 9.3, "3 eV": 8.4, "5 eV": 5.7}, "plasmonic_quality_−ε1/ε2_at_633_nm": 0.99, "colour_CIELAB": {"L*": 83, "a*": 1, "b*": 4, "C*": 4}, "sunlight_absorbed_by_an_opaque_piece_percent": 22, "daylight_through_a_10_nm_film_percent": 34, "width_of_hyperbolic_range_eV": 0.0, "absorption_of_a_small_sphere_in_water_um2_per_um3": {"400 to 700 nm": 23, "700 to 1350 nm": 1.8}, "mean_interband_ε2_from_800_to_2500_nm": 22}, "structure": {"cell": {"a": 5.534, "b": 11.026, "c": 3.771}, "sites": [["Mg", "2a", 0, 0, 0], ["Pd", "4h", 0.2443, 0.1269, 0.5], ["Zn", "2c", 0, 0.5, 0], ["Zn", "4g", 0.0028, 0.7455, 0], ["Zn", "4h", 0.2402, 0.3716, 0.5]], "relaxed_in": "r²SCAN", "starting_structure": "a calculated one from the Alexandria database"}, "ground_state": {"method": "r²SCAN", "program": "dft", "energy_above_hull_meV_per_atom": 46, "magnetic_order": "none"}, "notes_on_the_results": {"notes": ["The free electrons' plasma energy is 7.78 eV (7.8 along a, 7.6 along b and 7.9 along c). With the transitions between bands, the lowest plasmon lies at 13.05 eV, where the mean ε₁ rises through zero and ε₂, with the free electrons' part, is 1.2.", "Up to 8 eV, the mean ε₂ of the transitions between bands has a local peak of 11 at 2.3 eV. It is already over 1 at 0.3 eV, the lowest energy that is looked at, so no onset is given. A clear window, in which it stays under 1 just above the plasmon, is looked for only where the plasmon lies under 5 eV.", "At 633 nm, depending on the polarisation, it reflects 68% along a, 66% along b and 68% along c, a contrast of 3 points by the unrounded values.", "The absorption of a small sphere of it in water has no strong, clear peak between 0.5 and 5 eV, but rises to 94 μm² per μm³ by 5 eV. The sphere's plasmon needs ε₁ near −3.5 and a small ε₂."]}, "run_times": {"this_property": ["r²SCAN single point with independent-particle optics (16 atoms, 252 k-points, 126-point k-mesh for the optics, 201 bands, k·p interpolation between the k-points): 6.7 min on 4 vCPUs (Intel Xeon)."]}}